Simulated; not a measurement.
{"formula": "CaMgPt2Al2", "space_group": "P-3m1", "property": "Bader charges", "method": {"name": "r²SCAN, with Bader's analysis of the density", "program": "our DFT code", "known_error": "In our tests on over 100 crystals, our DFT code's and VASP's mean charges of an element differed by 0.01 e in the median, and by about 0.3 e at most, in perchlorates, where our DFT code's match a calculation with all the electrons."}, "notes": ["A Bader charge is not an oxidation state: in a salt it's usually smaller, and in an alloy it also counts how the atoms share the space.", "Our own script averages the atoms' charges, and gives any maximum of the density on a bond between two like atoms of a non-metal or metalloid to those atoms.", "Electrons between the atoms, as in an electride, count as an atom's unless the density has a maximum there.", "The values leave out spin–orbit coupling."], "structure": {"cell": {"a": 4.377, "c": 6.852}, "sites": [["Ca", "1a", 0, 0, 0], ["Mg", "1b", 0, 0, 0.5], ["Pt", "2d", "1/3", "2/3", 0.3019], ["Al", "2d", "1/3", "2/3", 0.687]], "relaxed_in": "r²SCAN", "starting_structure": "a calculated one from the Alexandria database"}, "values": {"mean_charges_e": {"Ca": 1.44, "Mg": 1.6, "Pt": -3.1, "Al": 1.58}, "mean_basin_volumes_Å3": {"Ca": 14.1, "Mg": 5.5, "Pt": 37.2, "Al": 9.8}}, "ground_state": {"method": "r²SCAN", "program": "our DFT code", "energy_above_hull_meV_per_atom": 31, "magnetic_order": "none"}, "run_times": {"this_property": ["Our DFT code, r²SCAN single point with Bader charges (6 atoms, 847 k-points): 15 s on 4 vCPUs (AMD EPYC)."]}}